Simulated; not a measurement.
{"formula": "ScHf2ZnN", "space_group": "P4/mmm", "property": "Bader charges", "method": {"name": "r²SCAN, with Bader's analysis of the density", "program": "our DFT code", "known_error": "In our tests on over 100 crystals, our DFT code's and VASP's mean charges of an element differed by 0.01 e in the median, and by about 0.3 e at most, in perchlorates, where our DFT code's match a calculation with all the electrons."}, "notes": ["A Bader charge is not an oxidation state: in a salt it's usually smaller, and in an alloy it also counts how the atoms share the space.", "Our own script averages the atoms' charges, and gives any maximum of the density on a bond between two like atoms of a non-metal or metalloid to those atoms.", "Electrons between the atoms, as in an electride, count as an atom's unless the density has a maximum there.", "The values leave out spin–orbit coupling."], "values": {"mean_charges_e": {"Sc": 1.44, "Hf": 1.15, "Zn": -1.6, "N": -2.14}, "mean_basin_volumes_Å3": {"Sc": 11.2, "Hf": 17.2, "Zn": 25.1, "N": 12.4}}, "structure": {"cell": {"a": 4.372, "c": 4.349}, "sites": [["Sc", "1a", 0, 0, 0], ["Hf", "2e", 0, 0.5, 0.5], ["Zn", "1c", 0.5, 0.5, 0], ["N", "1b", 0, 0, 0.5]], "relaxed_in": "r²SCAN", "starting_structure": "a calculated one from the Alexandria database"}, "ground_state": {"method": "r²SCAN", "program": "our DFT code", "energy_above_hull_meV_per_atom": 107, "magnetic_order": "none"}, "run_times": {"this_property": ["Our DFT code, r²SCAN single point with Bader charges (5 atoms, 1,024 k-points): 28 s on 4 vCPUs (Intel Xeon)."]}}